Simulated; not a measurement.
{"formula": "KSrPuO4", "space_group": "Cm", "property": "effective masses", "method": {"name": "r²SCAN without spin–orbit coupling or phonons, as the bare bands' conductivity masses, averaged over each edge's carriers at 300 K", "program": "The DFT code and BoltzTraP2 26.3.1"}, "notes": ["A carrier's mass is the harmonic mean over directions.", "The distance to the next band is the least at one k-point, among the states within 0.1 eV of the edge.", "A density-of-states mass is that of one band with both spins which would hold as many carriers.", "The moments are held in their order, which a real crystal may have lost at 300 K. Another order, even of nearly the same energy, can halve or double a heavy mass.", "Values are capped at 50 mₑ. A heavier mass is only rough, and the interpolation's noise can make it far too light.", "In reality an actinide's 5f bands are much changed by spin–orbit coupling and by correlation, which are left out, so the figures for any edge that is made of them are only a rough guide.", "Coordinates of k are in the reciprocal axes of the conventional cell.", "The remaining notes are on the crystal's structure and ground state.", "A partly filled 5f shell has several states in r²SCAN, and a calculation can end in one that is up to 0.1 eV per atom above the lowest, with another gap and another ranking of the magnetic orders. An order of the 5f electrons can distort a crystal far more here than it really does: in our tests it strained a cubic one by 3.5%.", "r²SCAN puts the filled 5f levels of plutonium too high and the empty ones too low, so the real gap may be much wider than r²SCAN's, as it was by 1.5 to 2 eV in our tests of three dioxides.", "With spin–orbit coupling a gap in r²SCAN is usually too narrow, so it needn't be nearer the real one than the gap without.", "r²SCAN can choose the wrong magnetic order, or give one to a crystal that really has none."], "caution": "Some of these results are doubtful; see the notes after them.", "values": {"electron_mass_mₑ": 43, "electron_masses_by_direction_mₑ": {"along b": 16, "at 12° from a": "over 50", "at 12° from the normal to the ab plane": "over 50"}, "electron_density_of_states_mass_mₑ": 18, "effective_density_of_conduction_states_at_300_K_per_cm3": 1.9e+21, "conduction_bottom_at": "zone-boundary point k = (0.5, 0.5, 0)", "distance_to_the_next_conduction_band_of_its_spin_eV": 0.19, "distance_to_the_conduction_bottom_of_the_other_spin_eV": 0.03, "hole_mass_mₑ": 5.0, "hole_masses_by_direction_mₑ": {"along b": 1.8, "at 5° from [10−1]": 39, "at 20° from [101]": "over 50"}, "hole_density_of_states_mass_mₑ": 4.6, "effective_density_of_valence_states_at_300_K_per_cm3": 2.5e+20, "valence_top_at": "Γ", "distance_to_the_next_valence_band_of_its_spin_eV": 0.26, "distance_to_the_valence_top_of_the_other_spin_eV": 0.2}, "structure": {"cell": {"a": 13.284, "b": 4.4, "c": 8.619, "beta": 108.92}, "sites": [["K", "2a", 0, 0, 0], ["K", "2a", 0.0021, 0, 0.5047], ["Sr", "2a", 0.2936, 0, 0.6463], ["Sr", "2a", 0.2972, 0, 0.1526], ["Pu", "2a", 0.6481, 0, 0.326], ["Pu", "2a", 0.6488, 0, 0.8308], ["O", "2a", 0.1644, 0, 0.3425], ["O", "2a", 0.1668, 0, 0.8318], ["O", "2a", 0.4879, 0, 0.7151], ["O", "2a", 0.4938, 0, 0.2868], ["O", "2a", 0.6225, 0, 0.0617], ["O", "2a", 0.697, 0, 0.6069], ["O", "2a", 0.8008, 0, 0.3515], ["O", "2a", 0.805, 0, 0.9692]], "relaxed_in": "r²SCAN", "starting_structure": "a calculated one from the Alexandria database"}, "ground_state": {"method": "r²SCAN", "program": "dft", "energy_above_hull_meV_per_atom": 40, "magnetic_order": "ferrimagnetic"}, "notes_on_the_results": {"notes": ["Electrons, whose edge lies at the zone-boundary point k = (0.5, 0.5, 0): 15.9 mₑ along b, 210 at 12° from a and 560 at 12° from the normal to the ab plane, with a harmonic mean of 43.1. Their density-of-states mass, that of one band with both spins which would hold as many carriers as all their valleys do, is 17.7 mₑ. At the edge's own wavevector, the next band of its spin lies 0.24 eV higher. Among the states within 0.1 eV of the edge, that vertical distance falls to about 0.19 eV. The other spin's edge lies about 0.03 eV higher.", "Holes, whose edge lies at Γ: 1.76 mₑ along b, 38.6 at 5° from [10−1] and 78 at 20° from [101], with a harmonic mean of 4.96. Their density-of-states mass, that of one band with both spins which would hold as many carriers as all their valleys do, is 4.61 mₑ. At the edge's own wavevector, the next band of its spin lies 0.31 eV lower. Among the states within 0.1 eV of the edge, that vertical distance falls to about 0.26 eV. The other spin's edge lies about 0.20 eV lower.", "HSE06 puts the conduction bottom at zone-boundary point k = (0.5, 0.5, −0.5), so the electrons' masses may differ from these.", "The gap of these bands, 0.87 eV, is well under HSE06's, 2.82, so their edges may be other states than the real ones, or have other shapes.", "The remaining notes are on the crystal's structure and ground state.", "The crystal's relaxation began in space group I4mm with 7 atoms in the primitive cell, and didn't keep that symmetry.", "The ground state's moments on plutonium are the spins alone, without the orbital moments that spin–orbit coupling brings. The real moments on plutonium, and their order, may be quite different, or they may vanish.", "Its opposed Pu moments are equal, as in an antiferromagnet, and it counts as ferrimagnetic only because no symmetry relates their sites."], "on_the_method": {"known_error": "We have no test on magnets or on bands as narrow as its electrons' and holes', whose masses depend strongly on the functional, and whose real carriers often hop as small polarons."}}, "run_times": {"this_property": ["r²SCAN single point with band energies, 6 runs (14 atoms, 144 k-points, spin-polarised): from 68 s (bands at 298 k-points) to 3.4 min (bands at 320 k-points) on 16 vCPUs, summing to 13 min.", "BoltzTraP2, band interpolation and Boltzmann transport (14 atoms, 8 bands, 410 irreducible k-points): 11 s on 4 vCPUs (Intel Xeon).", "Together these used 3.5 vCPU-hours."]}}